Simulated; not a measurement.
{"formula": "AlN", "space_group": "P4_2/mnm", "property": "point defect", "of": {"defect": "interstitial Al"}, "method": {"name": "r²SCAN supercell at one k-point, searched from several starting structures in PBEsol, corrected for its size, and set against HSE06's band edges", "program": "VASP 6.6.1, with our DFT code for the band edges and the permittivity, and pydefect 0.10.1 for the correction"}, "notes": ["Charges from +3 to −3 were calculated, in a supercell of 64 atoms whose images lie 9.7 Å apart. There, at one mean-value k-point, away from Γ, VASP relaxed 23 defect structures with PBEsol, and then, with r²SCAN, the best at each charge that the defect held. A relaxation stops, often at its first step in the second functional, once it is predicted to gain under 4 meV more in the first or 8 meV in the second, and that gain is counted. One that runs out of steps may have up to 50 meV left. The size correction (after Kumagai and Oba) uses a static permittivity of 6.9 to 8.3 by axis.", "The remaining notes are on the crystal's structure and ground state.", "The gap in r²SCAN is typically 20 to 30% too narrow, by our tests."], "caution": "The crystal's structure or ground state is in some doubt; see the notes after the results.", "structure": {"cell": {"a": 5.286, "c": 3.1}, "sites": [["Al", "4f", 0.1768, 0.1768, 0], ["N", "4g", 0.1848, 0.8152, 0]], "relaxed_in": "r²SCAN", "starting_structure": "a calculated one from the Open Quantum Materials Database"}, "values": {"host_band_gap_eV": 5.2, "stable_charges": [3, 2, 1, 0, -1], "transition_levels": [{"charges": "+3/+2", "above_valence_band_eV": 3.75, "below_conduction_band_eV": 1.45}, {"charges": "+2/+1", "above_valence_band_eV": 3.92, "below_conduction_band_eV": 1.28}, {"charges": "+1/0", "above_valence_band_eV": 4.73, "below_conduction_band_eV": 0.47}, {"charges": "0/-1", "above_valence_band_eV": 4.77, "below_conduction_band_eV": 0.44}], "formation_energy_with_fermi_level_at_valence_band_top_eV": {"+3": -4.07, "+2": -0.32, "+1": 3.6, "0": 8.33, "-1": 13.1, "-2": 18.79, "-3": 24.41}, "formation_energy_with_fermi_level_in_mid_gap_eV": 3.73, "growth_for_these_energies": {"favours_the_defect": "most", "chemical_potentials_from_elements_at_0_K_eV": {"Al": 0.0}, "in_equilibrium_with": ["elemental Al"]}, "opposite_growth": {"chemical_potentials_from_elements_at_0_K_eV": {"Al": -2.17}, "in_equilibrium_with": ["N₂ gas at 1000 K and 1 bar"], "adds_to_formation_energy_eV": 2.17}, "unpaired_electrons": {"+3": 0, "+2": 1, "+1": 0, "0": 1, "-1": 0}, "capture_of_a_carrier": {"charge_before": 2, "captures": "hole", "zero_phonon_line_eV": 3.75, "relaxation_energy_eV": 1.46, "mean_phonon_energy_meV": 67, "huang_rhys_factor": 21.7, "classical_barrier_to_nonradiative_capture_eV": 0.9, "emission_peak_if_radiative_eV": 2.29, "emission_width_at_300_K_eV": 0.79}}, "ground_state": {"method": "r²SCAN", "program": "our DFT code", "energy_above_hull_meV_per_atom": 33, "magnetic_order": "none"}, "notes_on_the_results": {"notes": ["Aligned by the mean electrostatic potential, HSE06's valence-band top lies 0.66 eV below r²SCAN's, and its conduction-band bottom 0.04 eV above r²SCAN's, whose gap is 4.51 eV with the supercell's settings. Unless it is said below, a deep level stays put while those edges move, so its depth changes by that edge's shift.", "At a charge of +3, it has 4 N at 1.84 to 1.97 Å, and one Al atom has moved 1.3 Å away from it. At a charge of +2, with one unpaired electron and 49% of the atoms' spin on one Al and one N, it has 3 N at 1.87 to 1.99 Å, and one Al atom has moved 1.3 Å away from it. At a charge of +1, it has 3 N at 1.87 to 2.05 Å, and one Al atom has moved 1.4 Å away from it. At a charge of 0, with one unpaired electron and 59% of the atoms' spin on one Al and two N, it has 3 N at 1.87 to 2.03 Å, and one Al atom has moved 1.3 Å away from it. At a charge of −1, it has 3 N at 1.88 to 2.02 Å, and one Al atom has moved 1.2 Å away from it.", "At a charge of +2 the defect can capture a hole from the valence-band top, which frees 3.75 eV. The atoms then move, by 2.0 amu^½ Å in mass-weighted distance, and give 1.46 eV to phonons, so the emission peaks at 2.29 eV. Of that relaxation, 0.29 eV is the correction for the cell's size, mostly for the ions' polarisation beyond it. The motion and its forces are only those within the cell. By the forces that set off that motion, the phonons' mean energy is 67 meV, and so the Huang–Rhys factor is 22. That makes the band 0.74 eV wide at half its height in the cold, and 0.79 eV at 300 K. The two states' parabolas cross 0.90 eV up, which is the classical barrier to capture without light. Any error in HSE06's gap passes into these energies. Stiff modes rule the phonons' mean energy, so the Huang–Rhys factor is a lower bound. In our tests in GaN, this method's emission peaks were 0.15 to 0.9 eV too low.", "N₂ is taken as no richer than at 1000 K and 1 bar, and all else is at 0 K. With the Fermi level less than 1.36 eV above the valence-band top its energy is below zero, so it would form until it had pushed the Fermi level back.", "The size correction reaches 2.9 eV, so the energy at a charge of +3 is less sure. The charges +2 and 0 are stable by 0.09 eV at most, which is within this method's error, so they may not all be stable. Each charge's spin was chosen at a k-point that splits degenerate levels, and in PBEsol unless another came close there, so a higher one may be the true one. Only the nearest neighbours are listed, so longer bonds may be left out. HSE06 often makes so wide a gap too narrow, by a few tenths of an eV or, in the widest, by over 2 eV, so levels may lie further from one edge or both than is given, and one just inside the true gap may be missed. The edges' error also passes into the formation energies of charged states, and of those with a shallow or localised carrier.", "The remaining notes are on the crystal's structure and ground state.", "The crystal lies 33 meV per atom above another structure of this formula, a measured one (COD 9008860) in space group P6_3mc."], "on_the_method": {"known_error": "This sort of defect wasn't checked systematically, but donors' levels deeper than 0.1 eV were 0.4 eV from measured ones on average, and anion vacancies' 0.6 eV; formation energies were 0.5 eV off for Schottky and Frenkel pairs, nearly all in halides, and a like calculation of neutral oxygen vacancies was 0.8 eV off."}}, "run_times": {"this_property": ["Our DFT code, r²SCAN single point (8 atoms, 90 k-points): 4 s on 4 vCPUs (AMD EPYC).", "Our DFT code, HSE06 single point with band energies (8 atoms, 54 k-points, bands at 1 k-point): 7 s on 16 vCPUs (AMD EPYC).", "Our DFT code, r²SCAN single point with band energies (8 atoms, 250 k-points, bands at 4 k-points): 5 s on 4 vCPUs (AMD EPYC).", "Our DFT code, r²SCAN DFPT Γ-point phonons, permittivity and Born charges with their ground state (8 atoms, 90 k-points, further k-points of its own for the field's response): 16 s on 4 vCPUs (AMD EPYC).", "pydefect, finite-size charge corrections, 30 runs: 1 to 3 s each on 4 vCPUs (AMD EPYC), summing to 75 s.", "Its runs, timed or not, include those on the perfect crystal, and any on an element, but not those behind its hull of competing phases."]}}